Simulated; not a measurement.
{"formula": "KYbSiS4", "space_group": "P2_1", "property": "a calculation that gave no result", "of": "the band gap in the modified Becke–Johnson potential, a semilocal stand-in for a hybrid", "method": {"name": "the mBJ potential, starting from the crystal as relaxed in r²SCAN", "program": "VASP 6.6.1", "in_general": "Tran and Blaha's potential (2009) is made for gaps. It is self-consistent on the ground state's structure and magnetic order, without spin–orbit coupling. In our tests against measured gaps, it erred by 0.2 eV without bias for 29 common s–p semiconductors, where r²SCAN was 0.55 too low. mBJ averaged 0.7 too low for wide-gap insulators, 0.4 for empty d shells and 1.3 for copper(I). Open d shells can be far off. VASP gives the potential and its levels, and our own scripts find the band edges."}, "notes": ["Its times may leave out other runs that it had begun."], "structure": {"cell": {"a": 6.398, "b": 6.619, "c": 8.54, "beta": 107.35}, "sites": [["K", "2a", 0.2347, 0, 0.4359], ["Yb", "2a", 0.2658, 0.97, 0.947], ["Si", "2a", 0.2797, 0.5182, 0.1737], ["S", "2a", 0.0735, 0.5758, 0.9329], ["S", "2a", 0.0827, 0.5195, 0.3313], ["S", "2a", 0.4779, 0.2479, 0.7804], ["S", "2a", 0.4717, 0.2515, 0.1973]], "relaxed_in": "r²SCAN", "starting_structure": "a measured one from the Crystallography Open Database"}, "notes_on_the_results": {"notes": ["It was stopped before it finished."]}, "run_times": {"this_calculation": ["VASP, mBJ ground state and band-edge search, including its r²SCAN start, unfinished (28 atoms, 36 k-points, spin-polarised): 13 h on 16 vCPUs (AMD EPYC)."]}}